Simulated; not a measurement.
{"formula": "Rb4PoO", "space_group": "Cmcm", "property": "relaxed structure and formation energy", "method": {"name": "r²SCAN+rVV10", "program": "our DFT code", "known_error": "On compounds with a large volume per atom in our tests, it missed measured formation enthalpies by 0.06 eV per atom and volumes by 1.7% on average."}, "notes": ["A learned potential took the relaxation's first steps, and DFT finished it. No distortion of lower symmetry was looked for, except any that an order of spins or orbitals brings, so the crystal may be unstable against one.", "The values with spin–orbit coupling rest on a further run, with no atom moved. All the others leave it out. In our tests on six compounds, our DFT code and VASP differed by 0.01 eV per atom on average in the coupling's effect on the formation energy.", "The hull is built from a list of measured and predicted phases of these elements, in the same method. Most of those were relaxed by a learned potential and then loosely by DFT, which in a few left the potential's cell as it was.", "Without spin–orbit coupling, which lowers free atoms of Tl, Pb, Bi and Po, the cohesive energy is too high.", "The density takes Po's mass number as 209.", "A label such as Rb1 counts that element's sites, in the structure's order.", "The formation energy is relative to bcc Rb, simple cubic Po and O₂ molecules.", "Our list of phases has no other structure of this formula, so none was compared.", "Nearly all the compounds of Po from which the hull is built are copies of like elements' compounds, so a missing competing phase is likelier than usual.", "Polonium has no stable isotope, so this crystal is radioactive."], "caution": "Some of these results are doubtful; see the notes after them.", "structure": {"cell": {"a": 5.75, "b": 19.111, "c": 7.939}, "sites": [["Rb", "4a", 0, 0, 0], ["Rb", "4c", 0, 0.4203, 0.25], ["Rb", "8f", 0, 0.1899, 0.5074], ["Po", "4c", 0, 0.6229, 0.25], ["O", "4c", 0, 0.8975, 0.25]], "relaxed_in": "r²SCAN+rVV10", "before_relaxation": {"source": "a guess, made by putting other elements into another crystal's structure, with its cell estimated from like compounds, by learned potentials and a fit to DFT's volumes", "space_group": "Cmcm", "cell": {"a": 5.77, "b": 19.338, "c": 7.951}, "sites": [["Rb", "4a", 0, 0, 0], ["Rb", "4c", 0, 0.4224, 0.25], ["Rb", "8f", 0, 0.189, 0.5066], ["Po", "4c", 0, 0.6225, 0.25], ["O", "4c", 0, 0.8977, 0.25]]}}, "values": {"formation_energy_eV_per_atom": -1.114, "energy_above_hull_meV_per_atom": 16, "cohesive_energy_eV_per_atom": 2.55, "band_gap_eV": 1.08, "gap_is_direct": false, "least_direct_gap_eV": 1.11, "density_g_per_cm3": 4.32, "volume_Å3_per_atom": 36.35, "magnetic_order": "none", "formation_energy_with_spin_orbit_eV_per_atom": -1.081, "band_gap_with_spin_orbit_eV": 1.06, "least_direct_gap_with_spin_orbit_eV": 1.12, "dimensions_of_bonding": 3, "is_polar": false, "nearest_neighbours_Å": {"Rb–O": 2.55, "Rb–Po": 3.75}, "neighbours": {"Rb1": "2 O at 2.79 Å (180° apart), 8 Rb (2 at 3.63, 4 at 3.81 and 2 at 3.97 Å) and 4 Po at 4.21 Å", "Rb2": "2 O at 2.91 Å (163° apart), 8 Rb (4 at 3.81 and 4 at 4.05 Å) and 3 Po (1 at 3.87 and 2 at 4.05 Å)", "Rb3": "1 O at 2.55 Å, 7 Rb at 3.63 to 4.09 Å and 3 Po (2 at 3.75 and 1 at 4.06 Å)", "Po": "13 Rb at 3.75 to 4.21 Å", "O": "6 Rb (2 at 2.55, 2 at 2.79 and 2 at 2.91 Å) [ORb₆ octahedron, uneven bonds, angles 84 to 98°]"}, "lowest_mixture_of_other_formulas": [{"formula": "Rb6Po2O", "space_group": "P-3m1", "share_of_atoms": 0.75, "formation_energy_eV_per_atom": -1.133, "structure_is_by_analogy": true}, {"formula": "Rb2O", "space_group": "Fm-3m", "share_of_atoms": 0.25, "formation_energy_eV_per_atom": -1.123, "structure_is_from": "the Materials Project"}], "energy_above_that_mixture_meV_per_atom": 16}, "notes_on_the_results": {"notes": ["The relaxed crystal is itself among the listed phases, one built by analogy with a form of Rb₄OTe.", "No moments survive from a start with parallel spins.", "The band gap is indirect, from the zone-boundary point k = (0, 1, 0) to Γ. The least direct gap lies at Γ. Here k is in the reciprocal axes of the conventional cell.", "Spin–orbit coupling narrows the gap in r²SCAN+rVV10 little, if at all. In our tests on such compounds of Pb, Bi or Po, that gap was typically 20 to 30% narrower than HSE06's, which may itself be too wide."]}, "run_times": {"relaxation_and_ground_state": ["The learned potential PET-MAD, first guess at the structure, which DFT may not use (12 atoms): 16 s on 4 vCPUs (AMD EPYC).", "Our DFT code, r²SCAN+rVV10 single point, 2 runs (12 atoms): 16 s (20 k-points) and 43 s (24 k-points, spin-polarised) on 4 vCPUs (AMD EPYC).", "Our DFT code, r²SCAN+rVV10 relaxation (12 atoms, 24 k-points, 12 steps): 2.8 min on 4 vCPUs (AMD EPYC).", "Our DFT code, r²SCAN+rVV10 relaxation (12 atoms, 120 k-points, 2 steps): 25 s on 16 vCPUs (Intel Xeon).", "Our DFT code, r²SCAN+rVV10 single point with band energies (12 atoms, 24 k-points, bands at 49 k-points): 28 s on 16 vCPUs (Intel Xeon).", "Our DFT code, r²SCAN+rVV10 single point with band energies (12 atoms, 24 k-points, bands at 8 k-points): 19 s on 4 vCPUs (AMD EPYC).", "Our DFT code, r²SCAN+rVV10+SOC single point with band energies (12 atoms, 20 k-points, bands at 11 k-points): 46 s on 16 vCPUs (Intel Xeon).", "Together these used 44 vCPU-minutes."]}}